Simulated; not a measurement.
{"formula": "HoCrO4", "space_group": "I4_122", "property": "refractive index and optical absorption", "method": {"name": "r²SCAN+U by independent particles, moved to HSE06's gap, without excitons, local fields, phonons or spin–orbit coupling", "program": "our DFT code", "known_error": "We have no test on magnets or with 4f electrons held in the core, and in our tests on 54 other crystals with direct gaps over 1.2 eV, it missed the refractive index measured below the gap by 3% on average."}, "notes": ["HSE06 can hold up moments and open a false gap in a compound that is really a metal, as many with one d electron or a mixed valence are.", "The onsets share the error of HSE06's gap. In our tests on 44 magnetic insulators of 3d metals, HSE06 missed the measured gap, mostly an edge of absorption, by 0.7 eV on average, and was usually too wide.", "Coordinates of k are in the reciprocal axes of the conventional cell.", "The remaining notes are on the crystal's structure and ground state.", "Ho is calculated as trivalent, with its 4f electrons held in the core, so their moment and levels are left out. Its PAW file is pslibrary's, regenerated with an added f projector that was set by agreement with VASP.", "r²SCAN+U can choose the wrong magnetic order, or give one to a crystal that really has none.", "With a U, an order of the d orbitals can distort a crystal far more than it really does."], "caution": "Some of these results are doubtful; see the notes after them.", "values": {"refractive_index_at_long_wavelengths": 2.16, "electronic_permittivity": 4.68, "refractive_index_at_589_nm": 2.52, "refractive_index_at_589_nm_by_polarisation": {"across c": 2.47, "along c": 2.62}, "birefringence_at_long_wavelengths": 0.177, "birefringence_at_589_nm": 0.146, "abbe_number": null, "onset_of_direct_absorption_at_1_per_μm_eV": 2.33, "onset_above_band_gap_eV": 0.36, "onset_of_direct_absorption_at_10_per_μm_eV": 2.35, "direct_absorption_at_589_nm_per_μm": 0, "efficiency_of_an_ideal_solar_cell_0.5_μm_thick_by_direct_absorption_percent": 9.2}, "structure": {"cell": {"a": 7.074, "c": 6.211}, "sites": [["Ho", "4a", 0, 0, 0], ["Cr", "4b", 0, 0, 0.5], ["O", "16g", 0.0049, 0.6835, 0.925]], "relaxed_in": "r²SCAN+U (U = 1 eV on Cr)", "starting_structure": "a measured one from the Crystallography Open Database"}, "ground_state": {"method": "r²SCAN+U", "program": "our DFT code", "energy_above_hull_meV_per_atom": 0, "magnetic_order_without_4f_moments": "ferromagnetic"}, "notes_on_the_results": {"notes": ["Every transition is moved up by 1.71 eV, which makes the least direct gap 2.33 eV, as in HSE06. The band gap in HSE06 is 1.96 eV, and without phonons nothing is absorbed between the two.", "The transition across r²SCAN+U's least direct gap, at a point near k = (0.34, 0.34, 0.23), is weak: its Kane energy 2|p|²/m is 0.02 eV, as a mean over polarisations (0.02 across c and 0.00 along c). No transition at that point up to 3.0 eV higher has a mean Kane energy of 1 eV. But absorption is strong just above that gap, so the transition across the least direct gap doesn't describe the edge.", "Up to 9 eV, the mean ε₂, smoothed, has 5 peaks, of which the lowest in energy and the most prominent are 6.5 at 2.5 eV, 2.8 at 4.7 eV, 3.2 at 5.7 eV and 5.9 at 7.8 eV.", "The mean index doesn't rise from 656 nm to 486, where it is 2.37 and 1.42, so it has no Abbe number.", "Sunlight (AM1.5G) offers 15.4 mA/cm² above the band gap of 1.96 eV, of which a film 500 nm thick on a mirror, with no reflection at its front, absorbs 6.1 by direct transitions. With only the radiative loss of a perfect absorber with that gap, a film's efficiency would be 9.2%. With so indirect a gap a real film also absorbs with a phonon's help, as silicon does, and could be far more efficient. That is as uncertain as the absorption near the edge.", "The shift exceeds the gap that it corrects, so the strength of the absorption near the edge is uncertain. Where that absorption is strong, the index is uncertain too, even at long wavelengths. In a magnet one shift for all transitions is crude, and those within an ion's own shell, which colour many such crystals, are missing. The 4f electrons of Ho are held in the core, so every transition from or to them is missing, and the real crystal can absorb light below these onsets.", "The remaining notes are on the crystal's structure and ground state.", "The crystal's structure is within 0.1 Å of space group I4_1/amd.", "The crystal's relaxation began in space group I4_1/amd with 12 atoms in the primitive cell, and didn't keep that symmetry.", "In our tests on oxides of tetravalent or pentavalent Cr, so narrow a gap in r²SCAN with a U was typically a quarter of HSE06's. So it may be several times too narrow, though the only one that we could set against measurement was too wide."]}, "run_times": {"this_property": ["Our DFT code, HSE06 single point with band energies (12 atoms, 45 k-points, bands at 8 k-points, spin-polarised): 11 min on 16 vCPUs (AMD EPYC).", "Our DFT code, r²SCAN+U single point with independent-particle optics, 2 runs (12 atoms, 256 k-points, spin-polarised): 39 s (1 k-point for the optics, 36 empty bands) and 4.3 min (55 empty bands) on 4 vCPUs (AMD EPYC).", "Together these used 3.2 vCPU-hours."]}}